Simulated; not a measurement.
{"material": "PdSn₃ with Zn on 2 of 8 Pd sites and Al on 10 of 24 Sn sites", "family": "alloyed compounds of solder joints and wire bonds", "design": {"compound": "PdSn3", "pad_additive": "Zn", "pad_percent": 20, "solder_additive": "Al", "solder_percent": 40}, "formula": "Pd3ZnSn7Al5", "started_from": "a measured structure of the plain compound (Solid State Sciences 6, 147, 2004; Crystallography Open Database 1536193)", "space_group_of_that_start": "Cmce", "method": "r²SCAN, at 0 K, with the cell and atoms relaxed and without spin–orbit coupling", "check_against_measurements": {"summary": "For plain compounds the change of volume passed its check against diffraction, where differences between two missed by 1.6 percentage points (root mean square, 106 crystals), or 2.1 for those of Fe and Co (19). So did an additive's effect on it in alloys without Fe or Co, missing by 0.8 in 10 series. The heat was compared with calorimetry on 52 crystals, and on 11 additions, whose effects it missed by 3.7 kJ for each mole of atoms, against a bar of 2.5, and the energy above rivals is unchecked.", "properties": {"change of volume": {"bar": "missed, with an error in an additive's effect of 1.01 percentage points in alloys with Fe or Co, the only ones that missed, against a bar of 1 and 1.7 for predicting no change", "least_change_taken_as_resolved": "2.2 percentage points"}, "heat of reaction": {"bar": "missed, with an error in a change of 11 kJ for each mole of atoms, against a bar of 8 and 27 for predicting no change", "least_change_taken_as_resolved": "11.1 kJ/mol of atoms"}}}, "warnings": "The compound is in the lowest of the ordered structures that were tried, which isn't always the one that is known, and it may form only when hot or under pressure. Most measured compounds of Cu, Ni, Fe and Co give out more heat than is calculated, so a positive heat needn't mean that one doesn't form. The rivals are the elements and a list of binary compounds, calculated in the same way, with no solid solutions or ternary compounds. Phonons aren't tested.", "volume_change_on_forming_from_the_solid_elements_percent": -1.56, "heat_of_formation_kJ_per_mole_of_atoms": -23.24, "energy_above_its_rivals_kJ_per_mole_of_atoms": 13.4, "rivals_lowest_mixture_by_shares_of_the_atoms": {"Zn": 0.062, "Sn": 0.438, "Pd2Al3": 0.399, "Pd8Al21": 0.101}, "largest_move_of_an_atom_on_relaxing_angstrom": 0.43, "largest_strain_of_the_cells_shape_percent": 1.5, "passes_the_test_of_stability": false, "test_of_stability": "On relaxing, no atom moves by over 0.6 Å and the cell's shape strains by at most 12%. The crystal also lies at most 5 kJ for each mole of atoms above its rivals, or, if the compound without additives already lies above its own rivals, at most 5 kJ more than that.", "volume_cubic_angstrom_per_atom": 20.408, "density_g_per_cm3": 6.868, "structure_before_relaxing": {"cell_angstrom": [[8.8609, 0.0, 0.0], [-0.0411, 8.8608, 0.0], [-2.205, -2.2152, 8.2988]], "symbols": ["Pd", "Pd", "Pd", "Pd", "Al", "Al", "Al", "Al", "Al", "Sn", "Sn", "Sn", "Sn", "Sn", "Sn", "Sn", "Zn", "Zn", "Pd", "Pd", "Al", "Al", "Al", "Al", "Sn", "Al", "Sn", "Sn", "Sn", "Sn", "Sn", "Sn"], "fractional_positions": [[0.7927, 0.7927, 0.1708], [0.2073, 0.2073, 0.8292], [0.2073, 0.7073, 0.8292], [0.2927, 0.7927, 0.1708], [0.3395, 0.0004, 0.0], [0.1605, 0.4996, 0.0], [0.4996, 0.6605, 0.0], [0.0004, 0.8395, 0.0], [0.58375, 0.91445, 0.3372], [0.91625, 0.58555, 0.6628], [0.08555, 0.91625, 0.6628], [0.41445, 0.58375, 0.3372], [0.08485, 0.75415, 0.3372], [0.41515, 0.74585, 0.6628], [0.24585, 0.41515, 0.6628], [0.25415, 0.08485, 0.3372], [0.2927, 0.2927, 0.1708], [0.7073, 0.7073, 0.8292], [0.7073, 0.2073, 0.8292], [0.7927, 0.2927, 0.1708], [0.8395, 0.5004, -0.0], [0.6605, 0.9996, -0.0], [0.9996, 0.1605, -0.0], [0.5004, 0.3395, -0.0], [0.08375, 0.41445, 0.3372], [0.41625, 0.08555, 0.6628], [0.58555, 0.41625, 0.6628], [0.91445, 0.08375, 0.3372], [0.58485, 0.25415, 0.3372], [0.91515, 0.24585, 0.6628], [0.74585, 0.91515, 0.6628], [0.75415, 0.58485, 0.3372]]}, "structure_after_relaxing": {"cell_angstrom": [[8.9201, -0.0091, 0.0033], [-0.0505, 8.9434, 0.0464], [-2.2141, -2.1899, 8.1738]], "symbols": ["Pd", "Pd", "Pd", "Pd", "Al", "Al", "Al", "Al", "Al", "Sn", "Sn", "Sn", "Sn", "Sn", "Sn", "Sn", "Zn", "Zn", "Pd", "Pd", "Al", "Al", "Al", "Al", "Sn", "Al", "Sn", "Sn", "Sn", "Sn", "Sn", "Sn"], "fractional_positions": [[0.78097, 0.78512, 0.13373], [0.21903, 0.21488, 0.86627], [0.20881, 0.70662, 0.83473], [0.29608, 0.79464, 0.16552], [0.34354, -0.01039, -0.0017], [0.15503, 0.50909, -0.00231], [0.49031, 0.65477, 0.00249], [0.01393, 0.84883, 0.00244], [0.57921, 0.90412, 0.28605], [0.91871, 0.58809, 0.66324], [0.08553, 0.92493, 0.67194], [0.41413, 0.58985, 0.33734], [0.07439, 0.74892, 0.3214], [0.41633, 0.76938, 0.67459], [0.25709, 0.41331, 0.67875], [0.27818, 0.07279, 0.36863], [0.28917, 0.28739, 0.17235], [0.71083, 0.71261, 0.82765], [0.70392, 0.20536, 0.83448], [0.79119, 0.29338, 0.16527], [0.84497, 0.49091, 0.00231], [0.65646, 1.01039, 0.0017], [0.98607, 0.15117, -0.00244], [0.50969, 0.34523, -0.00249], [0.08129, 0.41191, 0.33676], [0.42079, 0.09588, 0.71395], [0.58587, 0.41015, 0.66266], [0.91447, 0.07507, 0.32806], [0.58367, 0.23062, 0.32541], [0.92561, 0.25108, 0.6786], [0.72182, 0.92721, 0.63137], [0.74291, 0.58669, 0.32125]]}, "additives_sites": "One ordered arrangement, the lowest that the learned potential PET-MAD found on relaxing candidates. It also gave the starting volume.", "run_times": ["search of arrangements with the learned potential PET-MAD (32 atoms): 331 s on 16 vCPUs (AMD EPYC).", "r²SCAN relaxation of the cell (32 atoms): 887 s on 16 vCPUs (Intel Xeon).", "r²SCAN relaxation of the cell (32 atoms): 566 s on 60 vCPUs (Intel Xeon).", "r²SCAN bands in the DFT code (32 atoms): 41 s on 60 vCPUs (AMD EPYC)."]}